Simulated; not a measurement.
{"title": "On bare CaO(100), AlCl₃ converts the oxide: one Ca atom leaves with Cl ligands, and the rest of the reagent stays", "sort": "conversion", "process": "A model of a step in thermal atomic layer etching. Materials and reagents are varied systematically, so this pair needn't be a known or workable etch.", "surface": "bare CaO(100). The reacting atom is one of the top Ca atoms, chosen for its low coordination. It starts with 5 O as neighbours.", "notation": "Each energy is that of its equation's right side less the left, so it's negative where energy is released. What isn't in square brackets is a gas.", "series": [{"series": "On oxides, AlCl₃ converts the oxide: a metal atom leaves with Cl ligands, and the rest of the reagent stays", "what_changes": "the surface", "here": "bare CaO(100)"}, {"series": "On the (100) face of a rock-salt oxide, AlCl₃ converts the oxide: a metal atom leaves with Cl ligands, and the rest of the reagent stays", "what_changes": "the compound", "here": "CaO"}, {"series": "On bare CaO(100), a reagent converts the oxide: one Ca atom leaves with Cl ligands, and the rest of the reagent stays", "what_changes": "the reagent", "here": "AlCl₃"}, {"series": "On bare CaO(100), MCl₃ converts the oxide: one Ca atom leaves with Cl ligands, and the rest of the reagent stays", "what_changes": "the central atom M", "here": "Al"}], "method": {"slab": "The slab was cut from the crystal, at r²SCAN+rVV10's lattice, as a stoichiometric and nonpolar one whose ending the learned potential PET-MAD chose. Both its sides were relaxed in r²SCAN+rVV10 before its lowest atoms were held. For this record DFT relaxed all but the 24 held atoms of the slab's 96 (Ca₄₈O₄₈), in a periodic cell of 12.19 by 12.19 Å at 67° (1.37 nm²) that is 27.5 Å high.", "dft": "Plane-wave PAW DFT in our DFT code, with a cutoff of 570 eV (around which the plane waves fade out), the Γ point alone, Gaussian smearing of 0.02 eV and a dipole correction. Each gas is one molecule in a box, at the same cutoff. Structures were converged on r²SCAN+rVV10's own forces, to 0.03 eV/Å unless a doubt says otherwise, by our optimiser, in which a learned potential only chooses the next point. Each energy is then a single point with a search for lower electronic states, magnetic ones included. The values in HSE06-D3(BJ), rev-vdW-DF2, RPBE and ωB97M-V are such single points on r²SCAN+rVV10's structures, and not those methods' own minima or saddles. RPBE has no dispersion term, so can put a state that dispersion binds, as it does a large adsorbed molecule, far too high.", "search": "Each changed surface was searched with the potential PET-MAD-S 1.6, learned from r²SCAN without spin, with D3(BJ) added, in 432 relaxations from random starts, short hot dynamics, ligands placed anew and hops of anions. Only forms in which every ligand is whole and bonded to some metal atom or the new centre, and no other metal atom has moved by over 1.6 Å, were counted. Those counts include a deeper search, from new starts and with more moves of anions, for the surface with 1 Al in place of its Ca atom, and 1 Cl adsorbed. Molecules' shapes and spins were searched with the learned potential OrbMol-v2. DFT relaxed the lowest one or few of each, and its own lowest is given. A lower form may exist."}, "known_errors": ["This sort of step hasn't been checked against measurements on surfaces.", "A search with twice the effort and another seed led DFT to a form of one of the changed surfaces over 0.1 eV lower in 11 of 46 repeated cases (by up to 1.33 eV). Those repeats were made without any deeper search. On halides, slabs with 1.5 to 2.1 times the atoms changed 12 cases' energies by 0.076 eV on average (2.1% of their mean size), and by at most 0.22. VASP, on the same structures and where it found the same total moments, changed 26 cases' energies by 0.035 eV on average (1.3% of their mean size), and by at most 0.18. A finer k-mesh changed 24 cases' energies by 0.007 eV on average (0.2% of their mean size), and by at most 0.08.", "With two or more ligands on the atom, one search alone can miss a far lower form. ", "Molecules and crystals passed our check of the changes between like cases, against measured or tabulated enthalpies, which include the vibrations that these energies lack. r²SCAN+rVV10's mean errors, with their shares of the enthalpies' mean size, were 0.17 eV (5%) for 19 sublimations of halides, 0.10 eV (9%) for 13 gaseous dimers and adducts, 0.31 eV (33%) for 9 gas reactions that each exchange two to four F for Cl (half of it from InF₃ alone) and 0.33 eV (35%) for 4 reactions that form gaseous acetylacetonates. In the first two groups its values mostly lie above the enthalpies. On r²SCAN+rVV10's structures the four shares were 4, 8, 50 and 52% in HSE06-D3(BJ); 11, 10, 39 and 46% in rev-vdW-DF2; 43, 42, 41 and 53% in RPBE; 4, 5, 35 and 24% in ωB97M-V.", "Energies are electronic ones, extrapolated to no smearing, with no zero-point, thermal or entropy terms and no spin–orbit coupling. They hold for this slab and coverage, and the slab's size wasn't varied for this case.", "These are differences between minima. No barrier was calculated, nor any decomposition of the ligands, and each gas is the one written molecule, though some would condense or form larger ones.", "A conversion counts from the free reagent and the bare surface, so it includes the binding of all that stays. The merely adsorbed reagent may lie far lower, so a negative value doesn't show that the oxide is etched."], "values": [{"quantity": "energy of the conversion", "definition": "[the starting surface] + AlCl₃ → [the surface with 1 Al in place of its Ca atom, and 1 Cl adsorbed] + CaCl₂", "eV": {"r²SCAN+rVV10": -1.05, "HSE06-D3(BJ)": -1.14, "rev-vdW-DF2": -0.85, "RPBE": -1.06, "ωB97M-V": -1.15}, "agreement": "The 4 methods with dispersion agree on the sign, and span 0.30 eV, or 29% of r²SCAN+rVV10's value. RPBE, without dispersion, has the same sign as r²SCAN+rVV10."}], "states": {"about": "All of these are r²SCAN+rVV10's, unless a key names another method. An atom's number is its place in the cell, and a bonded neighbour is any atom within about 1.3 times the sum of the covalent radii. A slab's gap and edges are those of the whole thin slab at its k-points, surface states and underside included, so they aren't the material's own. Where a molecule has no bound empty level, its LUMO is a state of its box. The dipole is the whole cell's, and is positive where its positive end is on top. Numbers differ from state to state. Positions are those of the reacting atom, its ligands and their bonded neighbours, or of the atoms around a vacancy, with the vacuum along +z.", "each": [{"state": "the starting surface", "formula": "Ca₄₈O₄₈", "bonded_neighbours_Å": {"Ca41": "O55 2.35, O77 2.39, O81 2.39, O76 2.39, O79 2.39"}, "bonds_that_tie_it_to_the_surface_Å": {"Ca41": [2.35, 2.39, 2.39, 2.39, 2.39]}, "bader_charges_e": {"Ca41": 1.54}, "gap_eV": {"r²SCAN+rVV10": 3.33, "HSE06-D3(BJ)": 4.01}, "band_edges_from_the_vacuum_eV": {"r²SCAN+rVV10": {"highest_filled": -4.25, "lowest_empty": -0.92}, "HSE06-D3(BJ)": {"highest_filled": -4.85, "lowest_empty": -0.83}}, "dipole_e_Å": 0.01, "positions_Å": "Ca41 8.44 5.63 13.12; O55 8.44 5.63 10.77; O76 10.78 5.16 13.09; O77 8.91 7.97 13.09; O79 7.97 3.28 13.09; O81 6.09 6.09 13.09"}, {"state": "AlCl₃", "formula": "AlCl₃", "bonded_neighbours_Å": {"Al1": "Cl3 2.07, Cl2 2.07, Cl4 2.07"}, "bader_charges_e": {"Al1": 2.44, "Cl4": -0.81}}, {"state": "the surface with 1 Al in place of its Ca atom, and 1 Cl adsorbed", "formula": "AlCa₄₇O₄₈Cl", "other_starts_relaxed_by_dft_lie_higher_by_eV": [0.15, 0.19, 0.32], "bonded_neighbours_Å": {"Al96": "O75 1.78, O80 1.82, O76 1.85, O54 1.87"}, "bonds_that_tie_it_to_the_surface_Å": {"Al96": [1.78, 1.82, 1.85, 1.87]}, "ligands'_bonds_to_metal_atoms_Å": ["Cl: Cl97–Ca38 2.71, Cl97–Ca40 2.88"], "bader_charges_e": {"Al96": 2.54, "Cl97": -0.86}, "gap_eV": {"r²SCAN+rVV10": 3.29, "HSE06-D3(BJ)": 3.96}, "band_edges_from_the_vacuum_eV": {"r²SCAN+rVV10": {"highest_filled": -5.27, "lowest_empty": -1.98}, "HSE06-D3(BJ)": {"highest_filled": -5.9, "lowest_empty": -1.95}}, "dipole_e_Å": -0.83, "positions_Å": "Ca38 13.27 4.64 13.30; Ca40 11.25 7.36 13.29; O54 8.40 5.73 10.79; O75 10.06 5.26 12.92; O76 8.85 7.79 12.93; O80 6.68 5.99 13.00; Al96 8.47 6.01 12.64; Cl97 11.99 5.63 15.47"}, {"state": "CaCl₂", "formula": "CaCl₂", "bonded_neighbours_Å": {"Ca1": "Cl2 2.46, Cl3 2.46"}, "bader_charges_e": {"Ca1": 1.63, "Cl2": -0.82, "Cl3": -0.82}, "homo_lumo_gap_eV": {"r²SCAN+rVV10": 5.06, "HSE06-D3(BJ)": 5.44}, "positions_Å": "Ca1 8.01 8.01 8.50; Cl2 9.65 7.06 6.94; Cl3 6.36 8.93 10.07"}]}, "run_times": ["r²SCAN+rVV10 relaxation in our DFT code, with the learned potential PET-MAD choosing the steps, 5 runs (96 to 97 atoms): 33 to 206 s each on 16 vCPUs (AMD EPYC, Intel Xeon).", "r²SCAN+rVV10 single point in our DFT code, with a search for lower electronic states, 5 runs (96 to 97 atoms): 51 to 126 s each on 16 vCPUs (AMD EPYC, Intel Xeon).", "search for low forms with the learned potential PET-MAD and D3(BJ), 4 runs (97 atoms): 1,092 to 1,877 s each on 16 vCPUs (AMD EPYC, Intel Xeon).", "search for low forms with the learned potential PET-MAD and D3(BJ) (96 atoms): 1,881 s on 32 vCPUs (AMD EPYC).", "rev-vdW-DF2 single point in our DFT code, with a search for lower electronic states, 2 runs (96 to 97 atoms): 46 to 179 s each on 16 vCPUs (AMD EPYC, Intel Xeon).", "RPBE single point in our DFT code, with a search for lower electronic states, 2 runs (96 to 97 atoms): 28 to 98 s each on 16 vCPUs (AMD EPYC, Intel Xeon).", "HSE06-D3(BJ) single point in our DFT code, with a search for lower electronic states (96 atoms): 23 s on one H200.", "ωB97M-V single point in our DFT code, with a search for lower electronic states (96 atoms): 26 s on one H200.", "search for a molecule's low forms with the learned potential OrbMol-v2, 2 runs (3 to 4 atoms): 7 to 10 s each on 8 vCPUs (AMD EPYC).", "r²SCAN+rVV10 relaxation of a molecule in our DFT code, with the learned potential OrbMol-v2 choosing the steps, 2 runs (3 to 4 atoms): 15 to 28 s each on 16 vCPUs (AMD EPYC).", "r²SCAN+rVV10 single point of a molecule in our DFT code, with a search for lower electronic states, 2 runs (3 to 4 atoms): 30 to 36 s each on 8 vCPUs (AMD EPYC).", "rev-vdW-DF2 single point of a molecule in our DFT code, with a search for lower electronic states, 2 runs (3 to 4 atoms): 22 to 26 s each on 8 vCPUs (AMD EPYC).", "RPBE single point of a molecule in our DFT code, with a search for lower electronic states, 2 runs (3 to 4 atoms): 10 to 11 s each on 8 vCPUs (AMD EPYC).", "HSE06-D3(BJ) single point of a molecule in our DFT code, with a search for lower electronic states, 2 runs (3 to 4 atoms): 23 to 29 s each on 8 vCPUs (AMD EPYC).", "ωB97M-V single point of a molecule in our DFT code, with a search for lower electronic states, 2 runs (3 to 4 atoms): 54 to 61 s each on 8 vCPUs (AMD EPYC).", "HSE06-D3(BJ) single point in our DFT code, with a search for lower electronic states (97 atoms): 15 s on one H100.", "ωB97M-V single point in our DFT code, with a search for lower electronic states (97 atoms): 33 s on one H100."]}